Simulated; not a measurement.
{"formula": "Ca2NiTaO6", "space_group": "P2_1/m", "property": "orbital make-up of the electronic states", "method": {"name": "r²SCAN+U (U = 2.4 eV on Ni), with Löwdin's projections of the states", "program": "our DFT code", "known_error": "In our tests on eleven compounds of Cr to Ni, VASP's U, which acts on other orbitals than our DFT code's, gave the d states 1 to 9 points more of the valence edge, in one made the lowest empty state another band's, and moved the d states' centre up by up to 0.4 eV and the anion's p down by up to 0.6 in the five where those were compared, while another choice of orbitals often changes a share by 10 to 60% of itself."}, "notes": ["Our DFT code projects the states on free atoms' orbitals, made orthogonal by Löwdin's method, and our own script averages over energy, so counts and shares are approximate.", "A shell's centre is the mean energy of the middle 80% of its filled states, over all its element's atoms, and its marks are the means around their 10% and 90% points. Its count includes its share of the bonds, so a formally empty shell has one too.", "What a shell has below the lowest energy that is counted, as in the 2s bands of N, O and F, is left out, so its count can be short.", "Energies are from the Fermi level, and states are counted down to −12 eV. A shell may have gaps between its marks, so its centre is a mean and needn't be a level. Weight in a distant band can pull a mark far out, and the centre too.", "The U lowers the filled states of the shell that it acts on and raises the empty ones, so these figures depend on its size.", "Densities of states are of both spins, and are converged to about 5%, except beside narrow peaks and in dips. Those at the Fermi level are averaged over about 0.1 eV, so beside a steep edge they take in its tail.", "The rest of the states lies in shells that aren't named, such as most elements' outer s, or in no orbital, as between the atoms. Most metals' empty p shells aren't projected on, so their neighbours' counts and shares take in part of that weight.", "The empty d shell of Ca is projected on for the shares, and not for the counts.", "The d shell of Ca is wide enough to take in part of the neighbours' states, so its weight at the Fermi level can be too high.", "These states are calculated without spin–orbit coupling, which would split Ta 5d.", "The remaining notes are on the crystal's structure and ground state.", "r²SCAN+U can choose the wrong magnetic order, or give one to a crystal that really has none."], "caution": "The crystal's structure or ground state is in some doubt; see the notes after the results.", "values": {"filled_shells": {"Ni 3d": {"electrons_per_atom": 8.1, "centre_eV": -3.26, "lower_mark_eV": -5.2, "upper_mark_eV": -1.0}, "Ta 5d": {"electrons_per_atom": 2.4, "centre_eV": -4.35, "lower_mark_eV": -5.8, "upper_mark_eV": -2.2}, "O 2p": {"electrons_per_atom": 5.1, "centre_eV": -2.67, "lower_mark_eV": -5.1, "upper_mark_eV": -0.8}}, "states_at_the_fermi_level_per_eV_per_atom": 0.17, "mean_states_per_eV_per_atom_in_ranges_from_the_fermi_level": {"−1.5 to 0 eV": 0.75, "−0.3 to 0 eV": 0.19, "0 to 0.3 eV": 0.13, "0 to 1.5 eV": 0.067}, "shares_at_the_fermi_level_percent": {"O 2p": 73, "Ni 3d": 21, "Ca 3d": 1, "Ta 5d": 1, "the rest": 4}, "states_at_the_fermi_level_per_eV_per_atom_of_its_element": {"Ca 3d": 0.011, "Ni 3d": 0.36, "Ta 5d": 0.018, "O 2p": 0.21}}, "structure": {"cell": {"a": 5.389, "b": 7.674, "c": 5.543, "beta": 91.02}, "sites": [["Ca", "2e", 0.0096, 0.25, 0.4349], ["Ca", "2e", 0.4821, 0.25, 0.9599], ["Ni", "2a", 0, 0, 0], ["Ta", "2d", 0.5, 0, 0.5], ["O", "2e", 0.5886, 0.25, 0.5265], ["O", "2e", 0.9078, 0.25, 0.0253], ["O", "4f", 0.2115, 0.043, 0.7025], ["O", "4f", 0.2944, 0.046, 0.2104]], "relaxed_in": "r²SCAN+U (U = 2.4 eV on Ni)", "starting_structure": "a calculated one from the Alexandria database"}, "ground_state": {"method": "r²SCAN+U", "program": "our DFT code", "energy_above_hull_meV_per_atom": 45, "magnetic_order": "ferromagnetic", "kind_of_order_is_decided_in_this_method": false}, "notes_on_the_results": {"notes": ["Within 1.5 eV of the Fermi level the density of states, per eV and atom and averaged over about 0.1 eV, is highest (1.41) at −1.25 eV. It stays above half of that from −1.98 to −0.68 eV, which reaches beyond those 1.5 eV. Within 1.5 eV of the Fermi level it is lowest (0.017) at the upper end of that range.", "The remaining notes are on the crystal's structure and ground state.", "The magnetic order is undecided, since the lowest states are too close to rank with confidence.", "The electrons with a U may settle in several states, and this is the lowest that a search found in this cell.", "The crystal comes out as a metal with its U, which suits insulators: a U favours moments, and an order of charges or orbitals that would open a gap can be missed."]}, "run_times": {"this_property": ["Our DFT code, r²SCAN+U single point with density of states, 2 runs (20 atoms, 245 k-points, 1,296-point k-mesh for the density of states, spin-polarised): 2.2 to 2.3 min each on 16 vCPUs (AMD EPYC).", "Of these, the runs added for the analysis of the shells (methods run: r²SCAN+U) used 36 vCPU-minutes.", "Of these, the runs added for the analysis of the Fermi level (methods run: r²SCAN+U) used 37 vCPU-minutes.", "A calculation may also rest on runs that weren't added for it."]}}